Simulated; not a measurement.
{"formula": "Ca3Pd8Au", "space_group": "R3m", "property": "optical response and colour of a metal", "method": {"name": "r²SCAN", "program": "dft", "known_error": "In our tests on 21 metals, its reflectance near 633 nm missed the measured one by 4 percentage points in the median, but by 19 to 28 in copper, TiN and AuAl₂, and in an earlier test by 38 in VN."}, "notes": ["The spectrum is that of independent particles, without local fields or spin–orbit coupling. The free electrons' damping isn't calculated, but taken as 0.1 eV. The transitions between bands are smeared by 0.1 eV, and their lifetimes, which would smooth peaks and dips, are left out.", "A reflectance is a flat surface's at normal incidence, and the colour is that of its mirror reflection in daylight. They and ε are means over polarisations. The film is free-standing and has that mean ε, and the sunlight is AM1.5G. The sphere is far smaller than the wavelength, and a value for a range is a mean over photon energy.", "The lowest plasmon is taken as the first energy at which ε₁ rises through zero with an ε₂ under 2, or under 5 if that zero is sharp. The strongest peak of energy loss can lie far higher. Over 8 eV ε₁ often grazes zero, so the plasmon can be many eV wide, and another zero could have counted. Its energy hasn't been tested against measurement."], "structure": {"cell": {"a": 5.358, "c": 26.302}, "sites": [["Ca", "3a", 0, 0, 0], ["Ca", "3a", 0, 0, 0.1302], ["Ca", "3a", 0, 0, 0.5158], ["Pd", "3a", 0, 0, 0.3181], ["Pd", "3a", 0, 0, 0.8184], ["Pd", "9b", 0.167, 0.833, 0.4013], ["Pd", "9b", 0.1668, 0.8332, 0.9021], ["Au", "3a", 0, 0, 0.6364]], "relaxed_in": "r²SCAN", "starting_structure": "a calculated one from the Alexandria database"}, "values": {"unscreened_plasma_energy_of_free_electrons_eV": 3.72, "least_unscreened_plasma_energy_over_polarisations_eV": 3.39, "polarisation_of_plasmon_and_onset": "across c", "lowest_plasmon_eV": 9.15, "interband_onset_eV": null, "reflectance_percent": {"450 nm": 51, "550 nm": 56, "633 nm": 59, "650 nm": 60}, "permittivity_at_633_nm": {"ε1": -6.5, "ε2": 15}, "interband_ε2": {"0.5 eV": 93, "0.75 eV": 50, "1 eV": 33, "1.25 eV": 32, "1.5 eV": 25, "2 eV": 15, "3 eV": 10, "5 eV": 5.2}, "plasmonic_quality_−ε1/ε2_at_633_nm": 0.42, "colour_CIELAB": {"L*": 79, "a*": 2, "b*": 5, "C*": 5}, "sunlight_absorbed_by_an_opaque_piece_percent": 38, "daylight_through_a_10_nm_film_percent": 31, "width_of_hyperbolic_range_eV": 0.0, "absorption_of_a_small_sphere_in_water_um2_per_um3": {"400 to 700 nm": 21, "700 to 1350 nm": 5.1}, "mean_interband_ε2_from_800_to_2500_nm": 42}, "ground_state": {"method": "r²SCAN", "program": "dft", "energy_above_hull_meV_per_atom": 20, "magnetic_order": "none"}, "notes_on_the_results": {"notes": ["The free electrons' plasma energy is 3.72 eV (3.9 across c and 3.4 along c). The plasmon is given for light polarised across c, where the crystal conducts best. With the transitions between bands, the lowest plasmon lies at 9.15 eV, where that polarisation's ε₁ rises through zero and ε₂, with the free electrons' part, is 1.2.", "For light polarised across c, the ε₂ of the transitions between bands is already over 1 at 0.3 eV, the lowest energy that is looked at, so no onset is given. A clear window, in which it stays under 1 just above the plasmon, is looked for only where the plasmon lies under 5 eV.", "At 633 nm, depending on the polarisation, it reflects 59% across c and 61% along c, a contrast of 2 points.", "The absorption of a small sphere of it in water has no strong, clear peak between 0.5 and 5 eV, but rises to 86 μm² per μm³ by 5 eV. The sphere's plasmon needs ε₁ near −3.5 and a small ε₂."]}, "run_times": {"this_property": ["r²SCAN single point with independent-particle optics (12 atoms, 256 k-points, 217 bands, k·p interpolation between the k-points): 3.5 min on 4 vCPUs (AMD EPYC)."]}}